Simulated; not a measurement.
{"formula": "NbVSe4", "space_group": "P-6m2", "property": "Bader charges", "method": {"name": "r²SCAN+rVV10, with Bader's analysis of the density", "program": "our DFT code", "known_error": "In our tests on over 100 crystals, our DFT code's and VASP's mean charges of an element differed by 0.01 e in the median, and by about 0.3 e at most, in perchlorates, where our DFT code's match a calculation with all the electrons."}, "notes": ["Sites are numbered by element in the order of the structure's list, and are given only where an element's atoms differ by 0.05 e or more.", "A Bader charge is not an oxidation state: in a salt it's usually smaller, and in an alloy it also counts how the atoms share the space.", "Our own script averages the atoms' charges, and gives any maximum of the density on a bond between two like atoms of a non-metal or metalloid to those atoms.", "Electrons between the atoms, as in an electride, count as an atom's unless the density has a maximum there.", "The remaining notes are on the crystal's structure and ground state.", "Without a U, r²SCAN+rVV10 can turn an insulating sulfide or selenide with moments into a metal, as r²SCAN did GaV₄S₈ in our tests, though most such metals had no gap in HSE06 either.", "r²SCAN+rVV10 can give a metal moments that are too large, or that the real one lacks, and can choose the wrong order."], "caution": "The crystal's structure or ground state is in some doubt; see the notes after the results.", "structure": {"cell": {"a": 3.41, "c": 12.889}, "sites": [["Nb", "1a", 0, 0, 0], ["V", "1d", "1/3", "2/3", 0.5], ["Se", "2g", 0, 0, 0.3788], ["Se", "2h", "1/3", "2/3", 0.131]], "relaxed_in": "r²SCAN+rVV10", "starting_structure": "a calculated one from the Open Quantum Materials Database"}, "values": {"mean_charges_e": {"Nb": 1.51, "V": 1.38, "Se": -0.72}, "charges_of_unlike_sites_e": {"Se1": -0.69, "Se2": -0.76}, "mean_basin_volumes_Å3": {"Nb": 13.6, "V": 10.1, "Se": 26.5}}, "ground_state": {"method": "r²SCAN+rVV10", "program": "our DFT code", "energy_above_hull_meV_per_atom": 26, "magnetic_order": "ferromagnetic", "kind_of_order_is_decided_in_this_method": false}, "notes_on_the_results": {"notes": ["The remaining notes are on the crystal's structure and ground state.", "The magnetic order is undecided, since the lowest states are too close to rank with confidence."]}, "run_times": {"this_property": ["Our DFT code, r²SCAN+rVV10 single point with Bader charges (6 atoms, 900 k-points, spin-polarised): 1.9 min on 4 vCPUs (AMD EPYC)."]}}